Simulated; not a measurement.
{"formula": "Ca5Co2N6", "space_group": "C2/c", "property": "orbital make-up of the electronic states", "method": {"name": "r²SCAN, with Löwdin's projections of the states", "program": "our DFT code", "known_error": "In our tests on 61 crystals, our DFT code and VASP agreed within 0.05 eV on a centre and 1 point on a share nine times in ten, but another choice of orbitals often changes a share by 10 to 60% of itself, and typically moves a centre by 0.1 eV, or by 0.3 for an early metal's d and 0.7 for a metal's p."}, "notes": ["Our DFT code projects the states on free atoms' orbitals, made orthogonal by Löwdin's method, and our own script averages over energy, so counts and shares are approximate.", "A shell's centre is the mean energy of the middle 80% of its filled states, over all its element's atoms, and its marks are the means around their 10% and 90% points. Its count includes its share of the bonds, so a formally empty shell has one too.", "What a shell has below the lowest energy that is counted, as in the 2s bands of N, O and F, is left out, so its count can be short.", "Energies are from the valence-band top, and states are counted down to −12 eV. A shell may have gaps between its marks, so its centre is a mean and needn't be a level. Weight in a distant band can pull a mark far out, and the centre too.", "The shares of the highest filled and the lowest empty state are means over any states that are degenerate with them. Those within 0.3 eV can differ, since a flatter band nearby can outweigh that state.", "The rest of the states lies in shells that aren't named, such as most elements' outer s, or in no orbital, as between the atoms. Most metals' empty p shells aren't projected on, so their neighbours' counts and shares take in part of that weight.", "The empty d shell of Ca is projected on for the shares, and not for the counts.", "The d shell of Ca is wide enough to take in part of the neighbours' states, so its weight in the filled states can be too high.", "The remaining notes are on the crystal's structure and ground state.", "r²SCAN can choose the wrong magnetic order, or give one to a crystal that really has none."], "caution": "The crystal's structure or ground state is in some doubt; see the notes after the results.", "values": {"filled_shells": {"Co 3d": {"electrons_per_atom": 7.1, "centre_eV": -4.14, "lower_mark_eV": -5.6, "upper_mark_eV": -1.1}, "N 2p": {"electrons_per_atom": 4.5, "centre_eV": -2.73, "lower_mark_eV": -5.0, "upper_mark_eV": -0.8}}, "shares_within_0.3_eV_of_the_valence_band_top_percent": {"N 2p": 62, "Co 3d": 25, "Ca 3d": 8, "the rest": 5}, "shares_within_0.3_eV_of_the_conduction_band_bottom_percent": {"Co 3d": 54, "N 2p": 31, "Ca 3d": 10, "the rest": 5}, "shares_of_the_highest_filled_state_percent": {"N 2p": 65, "Co 3d": 24, "Ca 3d": 7, "the rest": 4}, "shares_of_the_lowest_empty_state_percent": {"Co 3d": 55, "N 2p": 28, "Ca 3d": 11, "the rest": 7}}, "structure": {"cell": {"a": 9.979, "b": 6.065, "c": 12.632, "beta": 102.53}, "sites": [["Ca", "4e", 0, 0.133, 0.25], ["Ca", "8f", 0.0672, 0.2418, 1.0007], ["Ca", "8f", 0.158, 0.3928, 0.7247], ["Co", "8f", 0.2233, 0.3693, 0.427], ["N", "8f", 0.049, 0.4624, 0.3719], ["N", "8f", 0.1427, 0.0337, 0.6451], ["N", "8f", 0.2214, 0.0556, 0.4269]], "relaxed_in": "r²SCAN", "starting_structure": "a calculated one from the Materials Project"}, "ground_state": {"method": "r²SCAN", "program": "our DFT code", "energy_above_hull_meV_per_atom": 83, "magnetic_order": "antiferromagnetic"}, "notes_on_the_results": {"notes": ["The remaining notes are on the crystal's structure and ground state.", "Without a U, the gap in r²SCAN of a compound with moments on an open d shell can be several times too narrow."]}, "run_times": {"this_property": ["Our DFT code, r²SCAN single point with density of states, 2 runs (52 atoms, 45 k-points, 270-point k-mesh for the density of states, spin-polarised): 18 to 23 min each on 16 vCPUs (AMD EPYC).", "Of these, the runs added for the analysis of the shells (methods run: r²SCAN) used 6.1 vCPU-hours.", "Of these, the runs added for the analysis of the band edges (methods run: r²SCAN) used 4.9 vCPU-hours.", "A calculation may also rest on runs that weren't added for it."]}}